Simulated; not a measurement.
{"formula": "CsTmMnTe3", "space_group": "Cmcm", "property": "magnetic ground state among collinear orders", "method": {"name": "r²SCAN+rVV10", "program": "our DFT code", "known_error": "On insulators without a U in our tests, it told rightly whether a magnet has a net moment or is an antiferromagnet in 124 of 135, missed measured ordered moments by 0.4 μB on average, and gave an order to 9 of 22 that really have none. Its competing phases and elements may have used any of our builds. Put on one zero, their energies agreed within 0.13 meV per atom in nine of ten, but about one magnetic run in fifty ended in another state."}, "notes": ["The moments are spins alone, and a site's is that within a sphere whose radius is about 0.4 of its atom's shortest bond.", "The values with spin–orbit coupling rest on a further run, with no atom moved and the spins started along c. All the others leave it out. That run, and the one without it on the same k-points, are VASP's in r²SCAN, since our DFT code can't add it with our PAW files that hold 4f electrons in the core. VASP's hold them there too.", "Tm is calculated as trivalent, with its 4f electrons held in the core, so their moment and levels are left out. Its PAW file is pslibrary's, regenerated with an added f projector that was set by agreement with VASP.", "Tm's empty 4f level may really lie below the conduction band, and narrow the gap.", "Without a U, the gap in r²SCAN+rVV10 of a compound with moments on an open d shell can be several times too narrow.", "With spin–orbit coupling a gap in r²SCAN+rVV10 is usually too narrow, so it needn't be nearer the real one than the gap without.", "The ground state's values with spin–orbit coupling are our DFT code's without it, plus the changes that VASP finds in r²SCAN, since our DFT code can't add it with our PAW files that hold 4f electrons in the core."], "caution": "Some of these results are doubtful; see the notes after them.", "structure": {"cell": {"a": 4.38, "b": 16.749, "c": 11.573}, "sites": [["Cs", "4c", 0, 0.2557, 0.25], ["Tm", "4a", 0, 0, 0], ["Mn", "4c", 0, 0.5399, 0.25], ["Te", "4c", 0, 0.9416, 0.25], ["Te", "8f", 0, 0.3778, 0.5511]], "relaxed_in": "r²SCAN+rVV10", "starting_structure": "a calculated one from the Open Quantum Materials Database"}, "values": {"magnetic_order_without_4f_moments": "antiferromagnetic", "kind_of_order_is_decided_in_this_method": true, "net_moment_without_4f_moments_μB_per_formula_unit": 0.0, "site_moments_without_4f_moments_μB": {"Mn": [4.25, -4.25]}, "with_spin_orbit": {"sizes_of_spin_moments_without_4f_moments_μB": {"Mn": 4.25}}, "without_it_on_the_same_k_points": {"sizes_of_spin_moments_without_4f_moments_μB": {"Mn": 4.25}}, "list_of_orders": [{"order": "the ground state's order (spins opposed in all of the Mn–Mn pairs at 4.41 Å, none at 5.95 Å and half at 8.64 Å)", "energy_meV_per_magnetic_atom": -64}, {"order": "spins opposed in all of the Mn–Mn pairs at 4.41 Å, half at 5.95 Å and half at 8.64 Å", "energy_meV_per_magnetic_atom": -53}, {"order": "spins opposed in all of the Mn–Mn pairs at 4.41 Å, all at 5.95 Å and half at 8.64 Å", "energy_meV_per_magnetic_atom": -40}, {"order": "spins opposed in none of the Mn–Mn pairs at 4.41 Å, all at 5.95 Å and none at 8.64 Å", "energy_meV_per_magnetic_atom": -39}, {"order": "parallel spins", "energy_meV_per_magnetic_atom": 0}]}, "ground_state": {"method": "r²SCAN+rVV10", "program": "our DFT code", "energy_above_hull_meV_per_atom": 0}, "notes_on_the_results": {"notes": ["By their coarse meshes of k-points, the list's energies can be several meV off.", "Spins are opposed in all of the Mn–Mn pairs at 4.38 Å and in none at 5.94 Å. The spins form alternating (110) layers, 4.2 Å apart.", "This is the lowest state found from nine collinear starts. The list's distances and energies, per Mn, are from rougher runs with fewer k-points, on the structure relaxed from parallel spins. With the two compared states relaxed and with the full k-points, this state lies 67 meV per Mn below parallel spins. The list leaves out further states, from −38 up.", "The ground state's band edges weren't searched for again with spin–orbit coupling, so its gap with that may be too wide."]}}